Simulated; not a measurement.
{"subject": "Segregation of H as an interstitial, at charge 0, to the Σ9 (221)[1-10] symmetric tilt boundary of Si (diamond)", "series": ["Guests as interstitials at the Σ9 (221)[1-10] symmetric tilt boundary of Si (diamond), in which the guest or its charge changes", "H as an interstitial, at charge 0, at the grain boundaries of Si (diamond), in which the boundary changes"], "method": "Plane-wave PAW r²SCAN, at a cutoff of 510 eV, with no spin–orbit coupling, zero-point energy or entropy. The periodic cell has 204 sites and one guest for every 1.33 nm² of the boundary, 11.5 Å from its images. Its size is fixed, and its second boundary is 15.5 Å away. The learned potential PET-MAD proposed forms at the boundary from 79 starts. r²SCAN relaxed 11 of those forms, mostly the likeliest to be lowest, and then 8 distortions of its lowest. The perfect crystal, in a cell of 216 sites, was searched likewise. Throughout, the perfect crystal included, the guest is an added atom. It may prefer another sort of site, which isn't compared here. A guest beside a vacancy wasn't tried, and a large one may lie lower there. Relaxations ran to 0.015 eV/Å, looser than the program's default, on 4 k-points with a Gaussian smearing of 0.01 eV. Each energy is a single point, with a search for lower electronic states, extrapolated to no smearing. The other cells' meshes are about as dense. The other methods are such single points on r²SCAN's lowest structures, scaled to their own volume of Si: HSE06 (480 eV, lengths × 0.999), DD-PBE0 (480 eV, lengths × 1.0024) and PBEsol (480 eV, lengths × 0.9978). DD-PBE0 is the dielectric-dependent hybrid, with 8.5% of exact exchange, from r²SCAN's ε∞ of the crystal. The hybrids' search is the program's lighter one, without its test of stability. Levels are one-electron energies, averaged over the k-points and counted from the perfect crystal's valence edge in the same method. Up to four near the gap are listed, if they lie in it or have a fifth of their weight near the guest. Neighbours are an element's atoms up to 1.25 times as far as its nearest. A Bader charge is left out where the program warned that the basins are ill-defined. A segregation energy is a form's energy less that of the guest's lowest form in the perfect crystal, so a negative one means that the boundary binds it. Whether the guest would dissolve or precipitate isn't tested.", "known_errors": "In our tests on 11 cases in semiconductors, twice the area moved the lowest segregation energy by 0.02 eV on average (5% of the mean size, and at most 0.15 eV). Harder searches on other potentials found a form over 0.05 eV lower, in the bulk or at the boundary, in none of 20 random cases.", "lab_check": "Too few measurements could be compared to pass or fail our segregation energies in semiconductors. The mean error of r²SCAN was 0.62 eV for 3 enthalpies in polycrystalline Si (52% of their size, with all of ours too weakly bound). The median of three of our higher-energy boundaries stood for a polycrystal.", "clean_boundary": {"method": "r²SCAN", "crystal": "diamond", "sigma": 9, "disorientation_deg": 38.94, "energy_J_m2": 0.226, "excess_volume_A": 0.08, "roomiest_hole_radius_A": 2.63, "roomiest_hole_radius_in_the_bulk_A": 2.36, "repeat_in_coincidence_cells": 1, "found_by": "A search of 747 trials on interatomic potentials, ranked by the learned PET-MAD, varied the grains' slide, the boundary's number of atoms and its repeat, at the crystal's composition. r²SCAN relaxed the lowest candidates, and this is the lowest of those that ended soundly, or the simplest that ties with it."}, "gap_of_the_perfect_crystal_eV": {"r²SCAN": 0.77, "HSE06": 1.14, "DD-PBE0": 0.99, "PBEsol": 0.47}, "in_the_perfect_crystal": [{"form": "interstitial", "r²SCAN": {"nearest_site_of_the_clean_cell_A": 1.18, "guest_to_neighbours_A": {"Si": [1.62, 1.62]}, "guest_Voronoi_volume_A3": 18.7, "largest_move_of_the_host_A": 0.44, "guest_Hirshfeld_moment_muB": 0.02, "cell_moment_muB": 1.0, "levels": [{"eV": 0.7, "filling": 1.0, "share_on_the_guest": 0.07, "share_within_3.2_A": 0.43}]}, "HSE06": {"guest_Hirshfeld_moment_muB": 0.02, "levels": [{"eV": 0.95, "filling": 1.0, "share_on_the_guest": 0.07, "share_within_3.2_A": 0.46}]}, "DD-PBE0": {"guest_Hirshfeld_moment_muB": 0.02}, "PBEsol": {"guest_Hirshfeld_moment_muB": 0.01}}, {"form": "interstitial", "r²SCAN": {"nearest_site_of_the_clean_cell_A": 1.79, "guest_to_neighbours_A": {"Si": [1.63]}, "guest_Voronoi_volume_A3": 14.3, "largest_move_of_the_host_A": 0.15, "guest_Bader_charge_e": -0.44, "guest_Hirshfeld_moment_muB": 0.18, "cell_moment_muB": 1.0, "levels": [{"eV": 0.33, "filling": 0.0, "share_on_the_guest": 0.18, "share_within_3.2_A": 0.42}], "above_the_lowest_eV": 0.21}}], "at_the_boundary": [{"form": "interstitial, 1.2 Å from the plane", "such_places_per_nm2": 9.0, "r²SCAN": {"nearest_site_of_the_clean_cell_A": 1.9, "guest_to_neighbours_A": {"Si": [1.57]}, "guest_Voronoi_volume_A3": 17.9, "largest_move_of_the_host_A": 0.32, "guest_Bader_charge_e": -0.57, "guest_Hirshfeld_moment_muB": 0.11, "cell_moment_muB": 1.0, "levels": [{"eV": -0.01, "filling": 1.0, "share_on_the_guest": 0.1, "share_within_3.2_A": 0.35}, {"eV": 0.48, "filling": 0.0, "share_on_the_guest": 0.12, "share_within_3.2_A": 0.41}], "segregation_energy_eV": -0.23}, "HSE06": {"guest_Hirshfeld_moment_muB": 0.11, "levels": [{"eV": 0.03, "filling": 1.0, "share_on_the_guest": 0.1, "share_within_3.2_A": 0.36}, {"eV": 0.81, "filling": 0.0, "share_on_the_guest": 0.12, "share_within_3.2_A": 0.41}]}, "DD-PBE0": {"guest_Hirshfeld_moment_muB": 0.1}, "PBEsol": {"guest_Hirshfeld_moment_muB": 0.09}}, {"form": "interstitial, 4.4 Å from the plane", "such_places_per_nm2": 4.5, "r²SCAN": {"nearest_site_of_the_clean_cell_A": 1.18, "guest_to_neighbours_A": {"Si": [1.62, 1.71]}, "guest_Voronoi_volume_A3": 19.2, "largest_move_of_the_host_A": 0.53, "guest_Hirshfeld_moment_muB": 0.03, "cell_moment_muB": 1.0, "levels": [{"eV": 0.64, "filling": 1.0, "share_on_the_guest": 0.09, "share_within_3.2_A": 0.55}], "segregation_energy_eV": -0.19}}, {"form": "interstitial, 0.3 Å from the plane", "such_places_per_nm2": 4.5, "r²SCAN": {"nearest_site_of_the_clean_cell_A": 1.95, "guest_to_neighbours_A": {"Si": [1.57]}, "guest_Voronoi_volume_A3": 18.1, "largest_move_of_the_host_A": 0.38, "guest_Bader_charge_e": -0.58, "guest_Hirshfeld_moment_muB": 0.11, "cell_moment_muB": 1.0, "levels": [{"eV": -0.09, "filling": 1.0, "share_on_the_guest": 0.09, "share_within_3.2_A": 0.29}, {"eV": 0.43, "filling": 0.0, "share_on_the_guest": 0.11, "share_within_3.2_A": 0.37}], "segregation_energy_eV": -0.17}}, {"form": "interstitial, 0.6 Å from the plane", "such_places_per_nm2": 9.0, "r²SCAN": {"nearest_site_of_the_clean_cell_A": 1.18, "guest_to_neighbours_A": {"Si": [1.61, 1.64]}, "guest_Voronoi_volume_A3": 17.8, "largest_move_of_the_host_A": 0.46, "guest_Hirshfeld_moment_muB": 0.0, "levels": [{"eV": 0.9, "filling": 0.5, "share_on_the_guest": 0.06, "share_within_3.2_A": 0.36}], "segregation_energy_eV": -0.15}}, {"form": "interstitial, 0.8 Å from the plane", "such_places_per_nm2": 4.5, "note": "An electron or hole lies mostly in the host's states.", "r²SCAN": {"nearest_site_of_the_clean_cell_A": 1.32, "guest_to_neighbours_A": {"Si": [1.64, 1.64]}, "guest_Voronoi_volume_A3": 19.8, "largest_move_of_the_host_A": 0.32, "guest_Hirshfeld_moment_muB": 0.0, "levels": [], "segregation_energy_eV": -0.12}}, {"form": "interstitial, on the plane", "such_places_per_nm2": 4.5, "note": "An electron or hole lies mostly in the host's states.", "r²SCAN": {"nearest_site_of_the_clean_cell_A": 1.35, "guest_to_neighbours_A": {"Si": [1.63, 1.64]}, "guest_Voronoi_volume_A3": 19.4, "largest_move_of_the_host_A": 0.29, "guest_Hirshfeld_moment_muB": 0.0, "cell_moment_muB": 0.41, "levels": [], "segregation_energy_eV": -0.09}}], "lowest_form": {"segregation_energy_eV": {"r²SCAN": -0.23, "HSE06": -0.25, "DD-PBE0": -0.21, "PBEsol": -0.19}, "agreement": "The methods agree on the sign. In r²SCAN, HSE06, DD-PBE0 and PBEsol the boundary binds the guest. They span 0.06 eV, or 24% of the largest."}, "structure": {"about": "The lowest form at the boundary, relaxed in r²SCAN, in Å, from the guest outwards. The boundary is normal to z.", "cell": [[11.549, 0.0, 0.0], [0.0, 11.549, 0.0], [0.0, 0.0, 31.003]], "atoms": "H 0.00 0.00 0.00; Si 0.99 0.95 -0.77; Si 1.29 1.58 1.54; Si 1.25 -0.92 -2.23; Si -0.68 -2.19 -1.74; Si -0.75 2.34 -1.51; Si -0.68 -1.60 2.42; Si -2.67 1.13 -0.91; Si -0.69 -2.96 0.49; Si 1.24 -0.33 2.85; Si -2.60 1.50 1.45; Si -0.69 2.83 1.88; Si -2.61 -0.89 -2.14; Si -2.61 -0.35 2.83; Si 3.09 2.26 -1.46; Si 3.16 -2.19 -1.73; Si -0.71 4.16 -0.06; Si 3.16 -1.61 2.43; Si 3.15 -2.96 0.51; Si 1.23 -4.28 0.93; Si 1.23 -0.24 -4.50; Si 3.22 2.86 1.91; Si -0.70 2.98 -3.73; Si -2.62 -4.27 0.92; Si -0.70 1.01 -5.01; Si -2.62 -0.24 -4.45; Si 3.13 4.14 -0.05; Si -0.71 -4.10 -3.13; Si -0.69 -3.43 3.88; Si 5.04 1.10 -0.89; Si 1.24 0.39 5.10; Si -4.54 -2.19 -1.72; Si -4.59 2.32 -1.51; Si -4.54 -1.61 2.43; Si -4.55 -2.97 0.51; Si -0.69 3.61 4.10; Si 5.10 1.50 1.46; Si 1.22 5.41 -0.46; Si 5.08 -0.90 -2.14; Si -4.52 2.81 1.87; Si 3.12 2.94 -3.69; Si -2.61 0.39 5.08; Si -0.69 1.70 5.50; Si 1.23 -4.64 3.29; Si 5.08 -0.36 2.85; Si 3.16 1.01 -5.02; Si 1.22 4.25 -4.11; Si -2.63 5.42 -0.46; Si 3.15 -4.10 -3.13; Si 3.16 -3.44 3.89; Si 1.22 -5.40 -2.71; Si -4.56 4.15 -0.06; Si -2.61 -4.64 3.28; Si 3.18 3.62 4.13; Si 1.22 -2.16 -5.86; Si -0.70 -3.45 -5.40; Si -2.63 4.25 -4.12; Si 3.16 1.70 5.51; Si -2.63 -5.40 -2.71; Si -4.56 2.97 -3.73; Si 5.07 -4.28 0.92; Si -0.69 -2.78 6.11; Si -2.63 -2.15 -5.84; Si 5.08 -0.24 -4.45; Si 1.24 4.90 4.53; Si 1.24 -1.50 6.50; Si -4.55 1.01 -5.01; Si -4.55 -4.10 -3.13; Si -4.54 -3.44 3.89; Si -4.53 3.61 4.10; Si 3.15 -3.45 -5.40; Si -2.61 -1.50 6.49; Si -2.61 4.90 4.53; Si 5.09 0.39 5.09; Si -4.54 1.70 5.50; Si 3.16 -2.78 6.11; Si 5.06 5.41 -0.47; Si -0.70 1.66 -7.29; Si 5.08 -4.64 3.29; Si 5.05 4.24 -4.10; Si -4.55 -3.44 -5.40; Si 5.07 -5.40 -2.71; Si 5.07 -2.15 -5.84; Si -4.54 -2.78 6.11; Si 1.22 4.89 -6.36; Si 3.15 1.67 -7.29; Si -0.69 2.35 7.78; Si 1.22 -1.50 -8.13; Si 1.22 2.96 -7.73; Si 5.09 -1.50 6.50; Si 5.10 4.91 4.54; Si -2.63 4.89 -6.36; Si -2.63 -1.50 -8.12; Si -0.70 -5.38 -6.76; Si -2.63 2.96 -7.73; Si -0.70 -0.24 -8.68; Si 3.16 2.35 7.78; Si -4.55 1.66 -7.29; Si -0.69 -4.74 7.39; Si 1.24 -0.87 8.75; Si 1.24 5.55 6.83; Si 1.24 3.64 8.22; Si -2.61 -0.87 8.74; Si -0.69 0.42 9.14; Si -2.61 5.55 6.83; Si 3.15 -5.38 -6.76; Si 3.15 -0.24 -8.68; Si -4.54 2.35 7.78; Si 3.16 -4.74 7.39; Si -2.61 3.65 8.22; Si 5.06 4.88 -6.35; Si 3.16 0.41 9.14; Si 5.07 -1.50 -8.12; Si 5.08 2.96 -7.73; Si -4.56 -5.38 -6.75; Si -4.55 -0.24 -8.68; Si -4.53 -4.74 7.39; Si 1.22 -3.47 -9.40; Si 5.08 -0.87 8.74; Si 5.09 5.56 6.84; Si -0.70 -4.75 -9.01; Si -4.54 0.42 9.14; Si 5.09 3.65 8.22; Si -2.63 -3.46 -9.39; Si -0.69 -4.10 9.67; Si 1.23 -2.80 10.11; Si 3.15 -4.74 -9.01; Si 1.23 3.62 -10.00; Si -2.61 -2.80 10.11; Si -2.62 3.62 -10.00; Si 3.16 -4.10 9.67; Si -0.70 0.42 -10.98; Si -4.55 -4.75 -9.00; Si 5.07 -3.46 -9.39; Si 1.23 4.29 10.50; Si 3.15 0.42 -10.98; Si -4.54 -4.09 9.67; Si -0.69 1.05 11.39; Si -0.70 4.92 -10.42; Si 1.23 1.71 -11.41; Si -2.62 4.29 10.50; Si 5.08 -2.80 10.11; Si 5.08 3.62 -10.00; Si -2.62 1.71 -11.41; Si 3.16 1.04 11.39; Si -4.55 0.41 -10.98; Si 3.15 4.92 -10.42; Si 1.23 -2.80 -11.62; Si 1.23 2.33 11.77; Si -2.62 -2.80 -11.61; Si -2.62 2.33 11.77; Si -4.54 1.04 11.39; Si -0.70 -1.59 -12.21; Si -4.55 4.92 -10.42; Si -0.69 5.55 11.06; Si 5.08 4.29 10.50; Si 5.08 1.71 -11.41; Si 1.23 -2.15 12.38; Si 3.15 -1.59 -12.22; Si 3.16 5.55 11.06; Si -2.62 -2.15 12.38; Si -0.69 -0.85 12.80; Si 5.08 -2.80 -11.61; Si 5.08 2.33 11.77; Si -4.55 -1.59 -12.21; Si -4.54 5.55 11.06; Si 3.16 -0.85 12.80; Si 5.08 -2.15 12.38; Si -4.54 -0.85 12.80; Si -0.70 5.67 -12.66; Si 1.23 2.50 -13.63; Si 1.23 -4.63 -13.07; Si -2.62 2.50 -13.63; Si -2.62 -4.62 -13.07; Si 3.15 5.67 -12.66; Si 1.23 2.98 13.99; Si -0.69 -5.35 13.36; Si 1.23 -4.06 13.78; Si -2.62 2.98 13.99; Si -0.70 3.81 -14.05; Si -4.55 5.67 -12.66; Si -2.62 -4.06 13.79; Si -0.70 -1.96 -14.57; Si 3.16 -5.35 13.36; Si 5.08 2.50 -13.63; Si 5.08 -4.62 -13.07; Si 3.15 3.81 -14.05; Si 3.15 -1.96 -14.57; Si -0.69 -0.11 15.04; Si -4.54 -5.35 13.36; Si 5.08 2.98 13.99; Si -0.69 4.19 14.60; Si 5.08 -4.06 13.79; Si -4.55 3.81 -14.05; Si 3.16 -0.11 15.04; Si -4.55 -1.96 -14.57; Si 1.23 -3.27 -14.99; Si 3.16 4.19 14.60; Si 1.23 1.15 15.45; Si -2.62 -3.27 -14.99; Si -2.62 1.15 15.45; Si -4.54 -0.11 15.04; Si -4.54 4.19 14.60; Si 5.08 -3.27 -14.99; Si 5.08 1.15 15.45"}, "run_times": ["relaxations with the learned potential PET-MAD, which propose the guest's sites, 2 runs (204 to 216 atoms): 301 to 324 s each on 16 vCPUs (AMD EPYC, Intel Xeon).", "r²SCAN relaxation, 15 runs (204 to 216 atoms): 120 to 508 s each on 8 vCPUs (AMD EPYC, AMD EPYC 9755, Intel Xeon, Intel Xeon 6975P-C).", "r²SCAN relaxation, 12 runs (205 to 217 atoms): 527 to 2,534 s each on 16 vCPUs (AMD EPYC, AMD EPYC 9755, Intel Xeon, Intel Xeon 6975P-C).", "r²SCAN relaxation, 15 runs (205 to 217 atoms): 30 to 67 s each on one H100.", "r²SCAN single point, with a search for lower electronic states, in the DFT code, 2 runs (204 to 216 atoms): 274 to 530 s each on 16 vCPUs (AMD EPYC, AMD EPYC 9755).", "r²SCAN single point, with a search for lower electronic states, in the DFT code, 8 runs (205 to 217 atoms): 22 to 39 s each on one H100.", "r²SCAN band edges of the perfect crystal (2 atoms): 3 s on 16 vCPUs (AMD EPYC).", "HSE06 stresses of the perfect crystal, for its lattice, in the DFT code (2 atoms): 7 s on 16 vCPUs (AMD EPYC).", "HSE06 single point, with a search for lower electronic states, in the DFT code, 4 runs (204 to 217 atoms): 42 to 52 s each on one H100.", "HSE06 band edges of the perfect crystal (2 atoms): 5 s on 16 vCPUs (AMD EPYC).", "r²SCAN electronic permittivity of the perfect crystal (2 atoms): 3 s on 16 vCPUs (AMD EPYC).", "DD-PBE0 stresses of the perfect crystal, for its lattice, in the DFT code (2 atoms): 12 s on 16 vCPUs (AMD EPYC).", "DD-PBE0 single point, with a search for lower electronic states, in the DFT code, 4 runs (204 to 217 atoms): 47 to 66 s each on one H100.", "DD-PBE0 band edges of the perfect crystal (2 atoms): 6 s on 16 vCPUs (AMD EPYC).", "PBEsol stresses of the perfect crystal, for its lattice, in the DFT code (2 atoms): 3 s on 16 vCPUs (AMD EPYC).", "PBEsol single point, with a search for lower electronic states, in the DFT code, 4 runs (204 to 217 atoms): 12 to 26 s each on one H100.", "PBEsol band edges of the perfect crystal (2 atoms): 3 s on 16 vCPUs (AMD EPYC)."]}